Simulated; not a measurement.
{"formula": "Hf2Ni2Si3", "space_group": "Cmcm", "property": "Bader charges", "method": {"name": "r²SCAN, with Bader's analysis of the density", "program": "our DFT code", "known_error": "In our tests on over 100 crystals, our DFT code's and VASP's mean charges of an element differed by 0.01 e in the median, and by about 0.3 e at most, in perchlorates, where our DFT code's match a calculation with all the electrons."}, "notes": ["Sites are numbered by element in the order of the structure's list, and are given only where an element's atoms differ by 0.05 e or more.", "A Bader charge is not an oxidation state: in a salt it's usually smaller, and in an alloy it also counts how the atoms share the space.", "Our own script averages the atoms' charges, and gives any maximum of the density on a bond between two like atoms of a non-metal or metalloid to those atoms.", "Electrons between the atoms, as in an electride, count as an atom's unless the density has a maximum there.", "The values leave out spin–orbit coupling."], "structure": {"cell": {"a": 3.826, "b": 16.439, "c": 6.373}, "sites": [["Hf", "4c", 0, 0.0513, 0.25], ["Hf", "4c", 0, 0.8447, 0.25], ["Ni", "8f", 0, 0.3065, 0.5531], ["Si", "4c", 0, 0.2217, 0.25], ["Si", "8f", 0, 0.4346, 0.0623]], "relaxed_in": "r²SCAN", "starting_structure": "a calculated one from the Alexandria database"}, "values": {"mean_charges_e": {"Hf": 1.61, "Ni": -0.61, "Si": -0.66}, "charges_of_unlike_sites_e": {"Hf1": 1.58, "Hf2": 1.64, "Si1": -0.21, "Si2": -0.89}, "mean_basin_volumes_Å3": {"Hf": 13.4, "Ni": 12.8, "Si": 16.0}}, "ground_state": {"method": "r²SCAN", "program": "our DFT code", "energy_above_hull_meV_per_atom": 52, "magnetic_order": "none"}, "run_times": {"this_property": ["Our DFT code, r²SCAN single point with Bader charges (14 atoms, 450 k-points): 24 s on 16 vCPUs (AMD EPYC)."]}}